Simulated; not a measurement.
{"property": "adsorption energy", "adsorbate": "ZrCl4", "adsorbate_name": "zirconium tetrachloride", "adsorbate_formula": "Cl4Zr", "surface": "bare Al(111)", "series": ["Adsorption of compounds of Zr on bare Al(111), changing the ligands", "Adsorption of the compounds MCl4 on bare Al(111), changing the central atom M", "Adsorption of ZrCl4 on the close-packed faces of bare metals, changing the metal"], "definition": "The energy of the slab with one adsorbate, less those of the relaxed clean slab and the free adsorbate, so that a negative one means binding. It has no zero-point, thermal or spin–orbit term.", "method": "Plane-wave PAW DFT, with a dipole correction and Gaussian smearing of 0.2 eV, extrapolated to none. r²SCAN+rVV10 relaxed the slabs at a cutoff of 570 eV with a shifted 2×2 mesh, and their energies are single points with a Γ-centred 3×3 mesh. rev-vdW-DF2 and vdW-DF2 each relaxed the lowest structure and its references again, with no search of its own (so a looser form may be lower in it) and with the slab scaled to its own lattice, at 510 eV (570 for vdW-DF2). The free adsorbate is in a box, at Γ with 0.01 eV of smearing. The DFT code's cutoffs are the middle of a smooth edge, and its single points have its search for lower electronic states. The slab's runs have no spin.", "slab": "The slab was cut from the bulk crystal, with 4 atomic layers. The lowest 2 are held at the bulk's places. Its cell has 64 Al, and one adsorbate on one side, which is 0.91 per nm².", "search": "The learned potential PET-MAD with D3 and another learned potential proposed poses from 208 starts and 48 further moves. DFT took a few steps in 10 trials, and went on to relax 4. The search was for the whole molecule, and didn't look for its reactions, whose products may lie much lower. Starts were put in contact, so a barrier may lie between the gas and a structure here.", "known_errors": "Against 16 measured energies of NH₃ and small organic molecules on Cu, Ag, Au and Pt, r²SCAN+rVV10 failed our check. It missed them by 0.22 eV on average (31% of their mean), always binding too strongly, and changes between like cases by 0.22 eV (42%). The other methods' errors in the energies were 11% in rev-vdW-DF2, 34% in vdW-DF2 and 55% in RPBE (4 cases). None of those adsorbates had Cl or Zr. Against the RPA on its own structures, on Cu, Ru, Mo and TiN, r²SCAN+rVV10 bound molecules more strongly by 0.42 eV on average (44%, in 38 cases), and atoms and radicals by 0.45 eV (12%, in 17). rev-vdW-DF2 did so by 21% and 13%. In 70 random cases, two searches that were at least as thorough as this one differed by over 0.05 eV in five (by up to 1.2 eV, or about 50%), and in a sixth only one of them found a minimum with the molecule whole. So a lower structure is missed in a few per cent or more. In 25 cases, 1.3 to 2 times the area moved the energy by 0.02 eV on average (1%), and 0.19 at most. On ten metallic faces two more held layers moved CO's and O's energies by 0.06 eV on average (2%), and by 0.13 at most.", "adsorption_energy_eV": {"r²SCAN+rVV10": -1.07, "rev-vdW-DF2": -1.14, "vdW-DF2": -0.62}, "agreement": "The 3 functionals agree on the sign. They span 0.52 eV, or 49% of r²SCAN+rVV10's value.", "log10_of_the_desorption_rate_per_s": {"about": "Only an estimate, which takes the binding energy for the barrier. Its prefactor of 1e16 per second is assumed, and could be off by two or three powers of ten. Each 0.1 eV of error in the energy is about another, and r²SCAN+rVV10 mostly binds too strongly, so the true rate is probably higher, and may lie outside the range. A reaction may come first.", "150 °C": {"r²SCAN+rVV10": 3, "range_over_the_functionals": [2, 9]}, "300 °C": {"r²SCAN+rVV10": 7, "range_over_the_functionals": [6, 11]}}, "in_r²SCAN+rVV10": {"geometry": {"about": "A bond here is a distance within 0.4 Å of the sum of two covalent radii, or 0.3 Å with H.", "binding": "Its Zr is bonded to 4 Al of the surface; 2 of its Cl are each bonded to 1 Al of the surface.", "bonds_to_the_surface": {"adsorbate Zr (which had bonds to 4 Cl) to surface Al": {"ang": [2.89, 2.9, 3.18, 3.24], "bond_index_ICOBI": [0.35, 0.34, 0.19, 0.17]}, "adsorbate Cl (which had bonds to 1 Zr) to surface Al": {"ang": [2.34, 2.35], "bond_index_ICOBI": [0.51, 0.5]}}, "height_of_its_lowest_Zr_over_the_outermost_Al_ang": 2.43, "its_most_changed_bonds_free_and_adsorbed_ang": {"Zr–Cl": [[2.323, 2.587], [2.323, 2.583], [2.324, 2.397], [2.323, 2.394]]}, "largest_move_in_the_slab_but_for_H_ang": {"Al": 0.31}, "shortest_distance_to_its_periodic_images_ang": 6.9}, "parts_of_the_energy_eV": {"straining_the_slab": 0.26, "straining_the_adsorbate": 2.47, "joining_the_two_in_those_shapes": -3.8}, "rVV10's_term_within_the_whole_eV": -0.46, "bader_charges_e": {"warning": "Some basins in these runs were ill defined or lay off the nuclei, so these charges are less sure than usual.", "net_on_the_adsorbate's_atoms": -1.01, "at_its_closest_bonds_before_and_after": {"adsorbate Cl (which had bonds to 1 Zr)": [-0.59, -0.81], "adsorbate Zr (which had bonds to 4 Cl)": [2.35, 1.91], "surface Al": [0.01, -0.13]}}, "dipole_of_the_free_adsorbate_debye": 0.01, "work_function_clean_and_covered_eV": [4.17, 5.01], "vibrations": {"about": "Harmonic and unscaled. The slab is fixed but for atoms bonded to the adsorbate (unless 6.5 or more times as heavy as their partner), so some modes are partly the slab's. The zero-point change is with all of it fixed. The adsorbed list has only modes with over 12% of their kinetic energy on the adsorbate, so it may lack the Al–Zr and Al–Cl stretching against the surface, in which mostly the slab's lighter atom moves. Modes against the surface are rough, and those under 100 cm⁻¹ aren't listed.", "free_per_cm": [425, 423, 422, 373, 105, 104, 104], "adsorbed_per_cm": [356, 329, 311, 300, 285, 207, 203, 140, 132, 107, 106], "change_of_zero_point_energy_on_adsorption_eV": 0.01}, "other_relaxed_structures": [{"binding": "Its Zr is bonded to 3 Al of the surface; 2 of its Cl are each bonded to 1 Al of the surface.", "closest_bonds": ["adsorbate Zr (which had bonds to 4 Cl) to surface Al, 2.92 Å", "adsorbate Zr (which had bonds to 4 Cl) to surface Al, 2.92 Å"], "energy_from_the_same_zero_eV": -1.06}, {"binding": "Its Zr is bonded to 1 Al of the surface; 2 of its Cl are each bonded to 1 Al of the surface.", "closest_bonds": ["adsorbate Zr (which had bonds to 4 Cl) to surface Al, 2.74 Å", "adsorbate Cl (which had bonds to 1 Zr) to surface Al, 2.35 Å"], "energy_from_the_same_zero_eV": -0.87}, {"binding": "Its Zr is bonded to 3 Al of the surface; 3 of its Cl are each bonded to 1 Al of the surface.", "closest_bonds": ["adsorbate Zr (which had bonds to 4 Cl) to surface Al, 2.95 Å", "adsorbate Zr (which had bonds to 4 Cl) to surface Al, 2.95 Å"], "energy_from_the_same_zero_eV": -0.84}], "structure": {"about": "In Å, from the slab's nearest atom, with z along the outward normal.", "cell_ang": [[11.281, 0.0, 0.0], [-5.641, 9.77, 0.0], [0.0, 0.0, 28.0]], "adsorbate": ["Zr -2.13 -1.22 2.11", "Cl -1.09 -3.14 3.09", "Cl 0.12 0.03 2.34", "Cl -4.39 -2.46 2.31", "Cl -3.20 0.71 3.06"], "nearest_atoms_of_the_slab": ["Al 0.00 0.00 0.00", "Al -4.17 -2.37 -0.03", "Al -1.36 -2.44 -0.39", "Al -2.82 0.08 -0.40", "Al -7.01 -2.39 -0.38", "Al -5.60 -4.84 -0.38", "Al 2.83 0.03 -0.37", "Al 1.42 2.47 -0.36", "Al 1.46 -2.42 -0.37", "Al -5.64 0.07 -0.37"]}}, "as_the_other_functionals_relaxed_it": {"rev-vdW-DF2": {"lattice_longer_by_percent": 1.3, "bond_from_its_Zr_to_Al_ang": 2.87}, "vdW-DF2": {"lattice_longer_by_percent": 2.6, "bond_from_its_Zr_to_Al_ang": 2.97}}, "orbital_levels_from_the_vacuum_eV": {"about": "An empty level within 1.2 eV of the vacuum is left out.", "r²SCAN+rVV10": {"free_adsorbate": {"highest_filled": -8.67, "lowest_empty": -3.37}}}, "runs_below": "They are those on the slab with its adsorbate, and any that ran out of memory. The references' had like inputs, and are left out with their warnings. The first steps were stopped after six on purpose, which the DFT code can call a failure.", "run_times": ["relaxations with a learned potential, and not DFT (69 atoms): 11 s on one shared H100.", "search for poses with the learned potential PET-MAD-S 1.6.0 and D3 (69 atoms): 551 s on 16 vCPUs (Intel Xeon).", "r²SCAN+rVV10 first steps from several poses in the DFT code, 3 runs (69 atoms): 157 to 284 s each on 8 vCPUs (AMD EPYC).", "r²SCAN+rVV10 relaxation, 2 runs (69 atoms): 26 to 69 s each on 8 vCPUs (AMD EPYC, Intel Xeon).", "r²SCAN+rVV10 forces at displaced structures, for vibrations, in the DFT code (69 atoms): 1,062 s on 8 vCPUs (AMD EPYC).", "r²SCAN+rVV10 single point, 4 runs (69 atoms): 90 to 227 s each on 8 vCPUs (AMD EPYC, Intel Xeon).", "rev-vdW-DF2 relaxation (69 atoms): 98 s on 8 vCPUs (AMD EPYC).", "rev-vdW-DF2 single point (69 atoms): 50 s on 8 vCPUs (AMD EPYC).", "vdW-DF2 relaxation (69 atoms): 116 s on 8 vCPUs (AMD EPYC).", "vdW-DF2 single point (69 atoms): 52 s on 8 vCPUs (AMD EPYC)."]}